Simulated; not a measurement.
{"title": "Co-reactant's ligand exchange, on α-cristobalite SiO₂(101) with 4.9 single silanols per nm²: first Pd(acac)₂ binds at O–H and loses acac as Hacac; and in this step HCOOH replaces the grafted group's acac with O₂CH, releasing Hacac", "sort": "co-reactant's ligand exchange", "process": "Steps of this sort occur in a co-reactant's half-cycle of atomic layer deposition. These molecules and this surface are one of many combinations that were calculated for comparison, and need not be a working process.", "equation": "O–Pd(acac)* + HCOOH → O–Pd(O₂CH)* + Hacac", "notation": "A star marks what is bound to the surface. The atoms before a grafted atom count the surface's hydrogens that its ligands have taken, and it may be bonded to more. acac is acetylacetonato.", "surface": "α-cristobalite SiO₂(101) with 4.9 single silanols per nm², carrying the product of O–H* + Pd(acac)₂ → O–Pd(acac)* + Hacac. Its Pd atom is bonded to one O and one OH of the face's own", "molecules": ["Pd(acac)₂, bis(acetylacetonato)palladium", "HCOOH, formic acid", "Hacac, acetylacetone (enol)"], "series": [{"series": "on α-cristobalite SiO₂(101) with 4.9 single silanols per nm²: first M(acac)₂ binds at O–H and loses acac as Hacac; and in this step HCOOH replaces the grafted group's acac with O₂CH, releasing Hacac", "what_changes": "the central atom M", "here": "Pd"}, {"series": "on α-cristobalite SiO₂(101) with 4.9 single silanols per nm²: first PdL₂ binds at O–H and loses L as HL; and in this step HCOOH replaces the grafted group's L with O₂CH, releasing HL", "what_changes": "the ligand L", "here": "acac"}, {"series": "on α-cristobalite SiO₂(101) with 4.9 single silanols per nm²: first Pd(acac)₂ binds at O–H and loses acac as Hacac; and in this step HY replaces the grafted group's acac with Y, releasing Hacac", "what_changes": "the molecule HY", "here": "HCOOH"}], "method": {"slab": "The slab was cut from the bulk crystal, with two sheets of tetrahedra. Its lowest layers are held at the bulk's places, and their cut bonds are capped with H. Its top was annealed with the learned potential PET-MAD-S 1.6, and r²SCAN+rVV10 then chose among several forms. The cell has r²SCAN+rVV10's own lattice constants. For this record DFT relaxed all but the 40 held atoms of the slab's 126 (PdSi₃₂C₅H₂₂O₆₆), in a periodic cell of 12.86 by 12.86 Å at 99° (1.63 nm²) that is 27.5 Å high. Any DFT that went into making the slab beforehand, as for its lattice constants, was done in our DFT code, another plane-wave PAW code.", "dft": "Plane-wave PAW DFT in VASP 6.6.1, with a cutoff of 500 eV, the Γ point alone, Gaussian smearing of 0.01 eV and a dipole correction. Each gas is one molecule in a box, at the same cutoff. The PAW datasets are VASP's C_GW_new, H_GW, O_GW_new, Pd_sv_GW and Si, whose projectors are applied in real space on slabs. Structures were converged on r²SCAN+rVV10's own forces, to 0.03 eV/Å unless a doubt says otherwise, by our optimiser, in which a learned potential only chooses the next point. Each energy is then a single point from a fresh start, with its total moment held at a whole number. Where a closed shell on a slab had orbitals that polarise easily, or a narrow gap, a start with opposed moments was tried too, and a triplet if that won, if the gap was narrow or, in r²SCAN+rVV10, if one atom had filled and empty levels close together. A molecule with a small gap was tried at other total moments. Other methods began from r²SCAN+rVV10's moments, and on a slab kept an open shell's total. The lowest state is given, and that search can miss a lower one. The values in HSE06-D3(BJ), rev-vdW-DF2 and RPBE are such single points on r²SCAN+rVV10's structures, and not those methods' own minima or saddles. RPBE has no dispersion term, so can put a state that dispersion binds, as it does a large adsorbed molecule, far too high. Short launches in RPBE start each run, seed its spins, and print the charges of r²SCAN+rVV10's orbitals, which they then hold still. Their energies and forces, of which VASP can warn, aren't used.", "search": "Paths were searched with the potential PET-MAD (PET-MAD-S 1.6, learned from r²SCAN without spin), with D3(BJ) added. From 4 choices of reacting atoms it relaxed 288 poses with the bonds half made, tried to climb from 49 of them to saddles, and drove the bonds from 20 other starts, and found 17 paths, repeats included. The choices were of these sorts: at the grafted Pd, with the molecule's hydrogen going straight to the acac; at the grafted Pd, with the acid's other oxygen binding. A second learned potential made 179 further searches for saddles and relaxed 200 poses of the adsorbed gas. The path that is given began as the second potential's proposal. 5 of the lowest paths were then tried in DFT. The record gives one that runs downhill from the gas if there is one, and otherwise the lowest, preferring those without side reactions. Each saddle has a negative curvature in DFT, and was followed down on both sides. A lower path, or another reaction altogether, may exist. Any barrier between the gas and the path's start wasn't searched for in DFT.", "clusters": "A value “on a cluster” is the slab's in HSE06-D3(BJ), plus the named method's less HSE06-D3(BJ)'s on C6H20O8PdSi3, which is cut from each structure around the reacting atoms, with H on its 9 cut bonds. A gas is its own cluster. Those runs are PySCF's, all-electron and scalar-relativistic (X2C), with density fitting and no counterpoise correction. The functionals are in x2c-TZVPPall with added diffuse functions, and the VV10 and rVV10 terms are evaluated on densities that were converged without them. Whatever the cluster leaves out, such as most of a molecule's binding by dispersion, stays the hybrid's. As a test of the cut, the change from r²SCAN+rVV10 to HSE06-D3(BJ) in the barrier differs by 0.05 eV between cluster and slab, or 4% of that value. In six other cases, ωB97M-V's values on a cluster lay a mean 0.07 eV (6%) from its values on the whole slab in our DFT code, mostly binding more, and 0.19 eV (25%) for one adsorption.", "zero_point_terms": "They are harmonic, from the vibrations of 15 atoms at and around the reacting bonds, with all the others held. Each is for r²SCAN+rVV10's own states, and needn't suit a method whose value is between others. None is given for a value whose free molecule isn't wholly among those atoms. DFT's are from central differences of 0.03 Å, which soften the turning of an X–H, so that a free H₂'s or HF's reads up to about 200i cm⁻¹. "}, "known_errors": ["This sort of step missed our check against measurements. Against 4 measured apparent activation energies, of silanes with silica's OH and of water with Al–CH₃, with zero-point terms added, r²SCAN+rVV10 was off by 0.27 eV on average (31% of their mean size), and too low in 2. On the same structures the error was 0.26 eV (30%) in HSE06-D3(BJ), 0.28 eV (33%) in rev-vdW-DF2, 0.48 eV (56%) in RPBE. Of 5 differences over 0.3 eV between those cases, r²SCAN+rVV10 had the right sign in 3, and was off by 0.45 eV (55%) on average. One reference was measured in supercritical CO₂, and one is our slope through two measured rates. No barrier of a metal precursor, or on a nitride, was checked. As a rough test of energies, one molecule's ligand exchanges in r²SCAN+rVV10 released this share of a whole cycle's measured heat, which includes the film's condensation: 72% for Al₂O₃. These checks, and any counts of repeated searches, are from calculations in our DFT code, another code. On our DFT code's structures for 81 cases, VASP's barriers and energies differed from that code's by a mean 0.016 eV in r²SCAN+rVV10 (1.4% of their mean size), by 0.009 eV or less in HSE06-D3(BJ) and RPBE (under 1%), and by 0.031 eV in rev-vdW-DF2 (3%). In the 38 quickest of 64 cases that were repeated whole, r²SCAN+rVV10's values differed by a median 0.013 eV (1%). But three of those searches ended with another path or site, and had values up to fourfold, or 1.5 eV, apart.", "In 97 random steps of this kind, searched with one potential, a second search with twice the tries found a path more than 0.1 eV lower, or one with no barrier, in 16, where barriers averaged 0.9 eV. Three slower ones hadn't ended, and neither search can find a mechanism that wasn't among its routes.", "In our DFT code, a finer k-mesh moved barriers and reaction energies by under 0.01 eV on average (under 1%), and by 0.17 eV at most.", "Energies are electronic ones, extrapolated to no smearing, with no zero-point, thermal or entropy terms and no spin–orbit coupling. They hold for this slab and coverage, and the slab's size wasn't varied for this case."], "doubts": ["Some of these results are doubtful; see the notes after them."], "reacting_bonds": {"site_and_mechanism": "at the grafted Pd, with the acid's other oxygen binding", "bonds_to_form": ["H130–O115", "Pd112–O129"], "bonds_to_break": ["O127–H130"], "bonds_free_to_break_or_stay": ["Pd112–O115", "Pd112–O119"]}, "outcome": "One saddle was found on the path. The path's largest rise is from the adsorbed complex to the products apart.", "values": [{"quantity": "barrier", "definition": "The energy of the saddle less that of the adsorbed complex. The path itself starts 0.33 eV above the latter, and no barrier between those two was calculated.", "eV": {"HSE06-D3(BJ)": 1.4, "rev-vdW-DF2": 1.27, "RPBE": 1.26, "ωB97M-V on a cluster": 1.35}, "zero_point_term_to_add_eV": {"r²SCAN+rVV10": -0.09}}, {"quantity": "saddle's energy from the gas", "definition": "The energy of the saddle less that of the reactants apart. It's negative where the saddle lies below the gas's level.", "eV": {"r²SCAN+rVV10": 0.39, "HSE06-D3(BJ)": 0.52, "rev-vdW-DF2": 0.45, "RPBE": 1.03, "ωB97M-V on a cluster": 0.51}, "agreement": "The slab's 3 methods with dispersion agree on the sign, and span 0.13 eV, or 33% of r²SCAN+rVV10's value. RPBE, without dispersion, has the same sign as r²SCAN+rVV10.", "zero_point_term_to_add_eV": {"r²SCAN+rVV10": -0.07}}, {"quantity": "reverse barrier", "definition": "The energy of the saddle less that of the path's end.", "eV": {"r²SCAN+rVV10": 0.0, "HSE06-D3(BJ)": 0.01, "rev-vdW-DF2": 0.0, "RPBE": 0.01, "ωB97M-V on a cluster": 0.03}, "agreement": "The slab's 3 methods with dispersion span 0.01 eV.", "zero_point_term_to_add_eV": {"r²SCAN+rVV10": -0.06}}, {"quantity": "largest rise, with further reactions", "definition": "Each method's own largest rise from one state to a later one, between the reactants and the products, among the states that it calculated. In r²SCAN+rVV10 it's from the adsorbed complex to the products apart. It isn't that of the equation as written, since other bonds have changed too (in the surface after the step, H103–O127 formed).", "eV": {"r²SCAN+rVV10": 2.02, "HSE06-D3(BJ)": 1.96, "rev-vdW-DF2": 1.89, "RPBE": 1.26, "ωB97M-V on a cluster": 1.91}, "agreement": "The slab's 3 methods with dispersion span 0.13 eV, or 6% of r²SCAN+rVV10's value."}, {"quantity": "adsorption energy"}, {"quantity": "reaction energy, with further reactions", "definition": "The energy of the products apart less that of the reactants apart. It's negative where the step releases energy. The surface after was relaxed from this path's end, and may not be in its lowest form. It isn't that of the equation as written, since other bonds have changed too (in the surface after the step, H103–O127 formed).", "eV": {"r²SCAN+rVV10": 1.08, "HSE06-D3(BJ)": 1.08, "rev-vdW-DF2": 1.07, "RPBE": 0.74, "ωB97M-V on a cluster": 1.07}, "agreement": "The slab's 3 methods with dispersion agree on the sign, and span 0.01 eV, or 1% of r²SCAN+rVV10's value. RPBE, without dispersion, has the same sign as r²SCAN+rVV10."}, {"quantity": "reaction energy to the lowest product found", "definition": "The same equation's energy, to the lowest product of a separate search over sites and conformers, which a learned potential proposed and DFT relaxed. No path to that product was calculated. This case's series take this value. Its route or site, before it relaxed: at the grafted Pd, with the acid's other oxygen binding. In it Pd112 is bonded to O98, O127, O129, O105 and C128; O127 is bonded to C128 and Pd112; O129 is bonded to C128 and Pd112.", "eV": {"r²SCAN+rVV10": 0.91, "HSE06-D3(BJ)": 0.93, "rev-vdW-DF2": 0.88, "RPBE": 0.58}, "agreement": "The slab's 3 methods with dispersion agree on the sign, and span 0.05 eV, or 5% of r²SCAN+rVV10's value. RPBE, without dispersion, has the same sign as r²SCAN+rVV10."}, {"quantity": "reaction energy before anything leaves", "definition": "The energy of the path's end less that of the reactants apart.", "eV": {"r²SCAN+rVV10": 0.39, "HSE06-D3(BJ)": 0.51, "rev-vdW-DF2": 0.45, "RPBE": 1.02, "ωB97M-V on a cluster": 0.48}, "agreement": "The slab's 3 methods with dispersion agree on the sign, and span 0.12 eV, or 31% of r²SCAN+rVV10's value. RPBE, without dispersion, has the same sign as r²SCAN+rVV10.", "zero_point_term_to_add_eV": {"r²SCAN+rVV10": -0.01}}, {"quantity": "desorption energy of what leaves, with further reactions", "definition": "The energy of the products apart less that of the path's end. It includes the surface's relaxation afterwards, and no barrier to it was searched for. It isn't that of the equation as written, since other bonds have changed too (in the surface after the step, H103–O127 formed).", "eV": {"r²SCAN+rVV10": 0.69, "HSE06-D3(BJ)": 0.57, "rev-vdW-DF2": 0.62, "RPBE": -0.28, "ωB97M-V on a cluster": 0.59}, "agreement": "The slab's 3 methods with dispersion agree on the sign, and span 0.12 eV, or 17% of r²SCAN+rVV10's value. RPBE, without dispersion, has the opposite sign to r²SCAN+rVV10."}], "notes": ["HSE06-D3(BJ)'s exact exchange is on VASP's coarser grid (PRECFOCK = Fast). "], "states": {"about": "All of these are r²SCAN+rVV10's, unless a key names another method. An atom's number is its place in the cell, and a bonded neighbour is any atom within about 1.3 times the sum of the covalent radii, which at a saddle can be a mere contact. Energies count from the surface before the step, with any arriving gas far away. An imaginary wavenumber is from DFT's curvature along a direction that the optimiser's model gave, so its size is roughly a lower limit. Stiff vibrations are the harmonic ones above 1300 cm⁻¹, of the atoms around the reacting bonds alone. A slab's gap and edges are those of the whole thin slab at its k-points, surface states and underside included, so they aren't the material's own. Where a molecule has no bound empty level, its LUMO is a state of its box. The dipole is the whole cell's, and is positive where its positive end is on top. Bader's charges are from VASP's smooth valence density, in basins that critic2 found, and in tests lay up to 0.23 e from those of our DFT code (about 6% of Si's, and 10% of H's). Bader's charges are left out where their basins were doubtful, and on a slab with covalent bonds between like atoms, where their signs can mislead. Hirshfeld's are on another scale, and are usually several times smaller. ", "in_order": [{"state": "the surface before the step", "is": "a minimum", "lengths_Å": {"Pd112–O115": 1.95, "Pd112–O119": 1.99}, "stiff_vibrations_per_cm": [1380, 1513, 3506, 3771], "bonded_neighbours_Å": {"O115": "C114 1.27, Pd112 1.95", "O119": "C117 1.30, Pd112 1.99"}, "hirshfeld_charges_e": {"O115": -0.17, "O119": -0.21}, "gap_eV": {"r²SCAN+rVV10": 2.65, "HSE06-D3(BJ)": 4.13}, "band_edges_from_the_vacuum_eV": {"r²SCAN+rVV10": {"highest_filled": -5.84, "lowest_empty": -3.2}, "HSE06-D3(BJ)": {"highest_filled": -6.68, "lowest_empty": -2.55}}, "dipole_e_Å": 0.68}, {"state": "the arriving gas", "is": "a molecule of CH₂O₂", "lengths_Å": {"O127–H130": 0.97}, "stiff_vibrations_per_cm": [1392, 1813, 3029, 3675], "bonded_neighbours_Å": {"O127": "H130 0.97, C128 1.34", "O129": "C128 1.20", "H130": "O127 0.97"}, "bader_charges_e": {"O127": -1.19, "O129": -1.2, "H130": 0.64}, "hirshfeld_charges_e": {"O127": -0.17, "O129": -0.26, "H130": 0.18}, "homo_lumo_gap_eV": {"r²SCAN+rVV10": 6.05, "HSE06-D3(BJ)": 7.46}}, {"state": "the adsorbed complex", "is": "a minimum off the path, the lowest that was found with the gas whole, which may lie at another site", "lengths_Å": {"O127–H130": 1.05, "H130–O98": 1.48, "O129–H101": 1.67}, "bonded_neighbours_Å": {"O98": "Si74 1.62, Pd112 2.03", "H101": "O97 0.98", "O127": "H130 1.05, C128 1.29", "O129": "C128 1.23", "H130": "O127 1.05"}, "hirshfeld_charges_e": {"O98": -0.34, "H101": 0.11, "O127": -0.16, "O129": -0.18, "H130": 0.1}, "gap_eV": {"r²SCAN+rVV10": 2.68, "HSE06-D3(BJ)": 4.09}, "dipole_e_Å": 0.8}, {"state": "the path's start", "is": "a minimum", "energy_eV": -0.61, "lengths_Å": {"H130–O115": 2.61, "Pd112–O129": 3.75, "O127–H130": 1.07, "Pd112–O115": 1.95, "Pd112–O119": 1.97}, "other_bonds_since_the_reactants": "O70–Pd112 formed, and O105–Pd112 parted"}, {"state": "the saddle", "is": "a saddle", "energy_eV": 0.39, "lengths_Å": {"H130–O115": 1.12, "Pd112–O129": 2.02, "O127–H130": 1.29, "Pd112–O115": 2.57, "Pd112–O119": 2.02}, "angles_deg": {"O127–H130–O115": 162, "Pd112–O115–H130": 89, "O115–Pd112–O129": 80, "O119–Pd112–O129": 95}, "bonded_neighbours_Å": {"Pd112": "O98 1.99, O119 2.02, O129 2.02, O70 2.22", "O115": "H130 1.12, C114 1.29", "O119": "C117 1.28, Pd112 2.02", "O127": "C128 1.25", "O129": "C128 1.27, Pd112 2.02", "H130": "O115 1.12"}, "bader_charges_e": {"Pd112": 0.99, "O115": -1.23, "O119": -1.15, "O127": -1.21, "O129": -1.11, "H130": 0.67}, "hirshfeld_charges_e": {"O115": -0.17, "O119": -0.19, "O127": -0.2, "O129": -0.22, "H130": 0.1}, "gap_eV": {"r²SCAN+rVV10": 1.8, "HSE06-D3(BJ)": 3.41}, "dipole_e_Å": 0.48, "other_bonds_since_the_reactants": "O70–Pd112 formed, and O105–Pd112 parted"}, {"state": "the path's end", "is": "a minimum", "energy_eV": 0.39, "lengths_Å": {"H130–O115": 1.06, "Pd112–O129": 2.01, "O127–H130": 1.43, "Pd112–O115": 2.61, "Pd112–O119": 2.03}, "bonded_neighbours_Å": {"Pd112": "O98 1.99, O129 2.01, O119 2.03, O70 2.22", "O115": "H130 1.06, C114 1.30", "O119": "C117 1.28, Pd112 2.03", "O127": "C128 1.24", "O129": "C128 1.27, Pd112 2.01", "H130": "O115 1.06"}, "bader_charges_e": {"Pd112": 0.98, "O115": -1.24, "O119": -1.16, "O127": -1.22, "O129": -1.1, "H130": 0.69}, "hirshfeld_charges_e": {"O115": -0.15, "O119": -0.19, "O127": -0.22, "O129": -0.23, "H130": 0.11}, "gap_eV": {"r²SCAN+rVV10": 1.92, "HSE06-D3(BJ)": 3.53}, "dipole_e_Å": 0.49, "other_bonds_since_the_reactants": "O70–Pd112 formed, and O105–Pd112 parted"}, {"state": "the surface after the step", "is": "a minimum", "lengths_Å": {"Pd112–O129": 2.02}, "stiff_vibrations_per_cm": [1319, 1387, 1497, 1619, 2269, 3091, 3817], "bonded_neighbours_Å": {"O127": "H103 1.05, C128 1.28", "O129": "C128 1.25, Pd112 2.02"}, "bader_charges_e": {"O127": -1.24, "O129": -1.11}, "hirshfeld_charges_e": {"O127": -0.15, "O129": -0.19}, "gap_eV": {"r²SCAN+rVV10": 2.09, "HSE06-D3(BJ)": 3.79}, "band_edges_from_the_vacuum_eV": {"r²SCAN+rVV10": {"highest_filled": -6.06, "lowest_empty": -3.98}, "HSE06-D3(BJ)": {"highest_filled": -7.11, "lowest_empty": -3.32}}, "dipole_e_Å": 0.18}, {"state": "the leaving gas", "is": "a molecule of C₅H₈O₂", "lengths_Å": {"H130–O115": 1.03}, "stiff_vibrations_per_cm": [1333, 1552, 1631, 2601], "bonded_neighbours_Å": {"O115": "H130 1.03, C114 1.32", "O119": "C117 1.25", "H130": "O115 1.03"}, "hirshfeld_charges_e": {"O115": -0.17, "O119": -0.23, "H130": 0.11}, "homo_lumo_gap_eV": {"r²SCAN+rVV10": 4.07, "HSE06-D3(BJ)": 4.95}}]}, "structures": {"about": "Positions in Å of the reacting groups and the atoms that hold them, with the vacuum along +z. The slab is periodic in its plane, so two bonded atoms may be printed a cell apart. The minima and saddles are r²SCAN+rVV10's."}, "notes_on_the_results": {"doubts": ["The equation doesn't show that, and the energies include it."]}, "run_times": ["search for the lowest product with the learned potential PET-MAD and D3(BJ), 2 runs (131 to 141 atoms): 454 to 769 s each on 16 vCPUs (AMD EPYC, Intel Xeon).", "first guesses at the step's saddles with the learned potential PET-MAD and D3(BJ), 2 runs (131 to 141 atoms): 421 to 609 s each on 16 vCPUs (AMD EPYC).", "relaxations with a learned potential, and not DFT, 3 runs (116 to 131 atoms): 37 to 63 s each on one shared H100.", "checks of the proposed structures with the learned potential PET-MAD and D3(BJ), 3 runs (131 to 141 atoms): 120 to 495 s each on 8 vCPUs (AMD EPYC, Intel Xeon).", "search for the step's paths with the learned potential PET-MAD and D3(BJ) (131 atoms): 8,098 s on 16 vCPUs (AMD EPYC).", "searches for saddles and their ends with a learned potential, and not DFT, 3 runs (131 atoms): 51 to 354 s each on one shared H100.", "single points of a molecule or a capped cluster in HSE06-D3(BJ), ωB97M-V, r²SCAN+rVV10, in a triple-zeta basis, in PySCF, 2 runs (23 to 33 atoms): 206 to 476 s each on 16 vCPUs (AMD EPYC, Intel Xeon).", "single points of a molecule or a capped cluster in HSE06-D3(BJ), ωB97M-V, r²SCAN+rVV10, in a triple-zeta basis, in PySCF, 2 runs (5 to 15 atoms): 17 to 91 s each on 8 vCPUs (AMD EPYC).", "single points of a molecule or a capped cluster in HSE06-D3(BJ), ωB97M-V, r²SCAN+rVV10, in a triple-zeta basis, in PySCF, 3 runs (38 atoms): 408 to 478 s each on 32 vCPUs (AMD EPYC, Intel Xeon)."]}